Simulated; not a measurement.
{"subject": "A step of wet etching: the Ge–Si bond of Ge(GeH₃)₂(OH)–SiH₃, attacked in water by OH⁻, with 3 further water molecules", "context": "The cluster is a free molecule that stands for one site of SiGe, with no lattice to hold it. The etchant is met in TMAH, KOH and ammonia baths. Clusters and etchants are crossed systematically, so this needn't be a workable etch, and one step's rate isn't a film's etch rate.", "cluster_smiles": "[OH][Ge:1]([GeH3])([GeH3])[SiH3:2]", "etchant_smiles": "[OH-:3]", "numbered_atoms": "1 is the centre, 2 leaves it, and 3 or an atom like it attacks. Protons on N, O, S and halogens are free to move, so the names are of the starting forms.", "total_charge": -1, "method": {"search": "A learned potential (OrbMol-v2), with a correction for the solvent that we fitted to DFT, searched at random for the complexes, intermediates and saddles, with protons passing directly or by way of the other molecules. It kept only paths on which the named etchant breaks the named bond, though a water may bind the centre too, and which leave the cluster's other bonds whole. So an attack by another of the molecules, on another bond or on a capping group may be faster. Most of that search ran on a quicker network that we taught to copy the potential, which then refined the lowest. All structures are closed shells, so no path by way of radicals, or of the solid's own electrons and holes, was searched.", "structures_and_vibrations": "B3LYP-D4 in PySCF, in a C-PCM continuum of water with SMD's radii (but at least 2 Å for metals), then converged the lowest candidates, followed each saddle downhill to both its ends by relaxations in short steps, and gave the vibrations, by differences of its forces. Its basis is def2-SVP on H to F, and def2-TZVP on heavier atoms without the main groups' f functions, with diffuse functions on N, chalcogens and halogens. Every structure, vibration and energy here is from DFT or beyond. ", "energies": "Final energies are single points by PySCF, in the def2-TZVPD basis with density fitting, in SMD's continuum of water at 25 °C, with SMD18's radii for Br and I and at least 2 Å for each metal. Elements past Kr have def2's scalar-relativistic core potentials, and there is no other relativity, no spin–orbit coupling and no counterpoise correction. The second continuum is C-PCM, with 1.2 times the van der Waals radii (1.32 Å for H, and at least 2.4 Å for metals) and no surface tensions. The values in a vacuum are on the same structures. There most ions with two or more negative charges don't bind their last electrons, which only the basis holds in. CCSD(T) is a composite estimate of its basis limit in a vacuum, with ωB97M-V's solvation energy added: Hartree–Fock in quadruple zeta, MP2's correlation extrapolated from triple and quadruple zeta (both by PySCF), and Psi4's DLPNO-CCSD(T) less its local MP2 in triple zeta, with its normal cut-offs, but for a tight one on pairs and looser ones on triples. The bases are jun-cc-pV(n+d)Z for H, B to F and Al to Cl, cc-pwCVnZ for the d block, and aug-cc-pwCVnZ less its highest diffuse shell for the heavier p block, with core potentials from Cu on. The d block's outer cores and the heavier p block's d shells are correlated, and other cores are frozen. On 14 small reactions of ours, the local approximation was 0.014 eV (0.6% of their mean size) from canonical CCSD(T) on average, and at most 0.04 eV (3%), and bound every complex a little too weakly.", "charges_and_bond_orders": "Charges, Wiberg's bond orders (both in intrinsic atomic orbitals) and frontier levels are ωB97M-V's in SMD. Atoms are numbered by their lines in that point's own structure, and angles are in degrees.", "free_energies": "A free energy adds to each method's energy the zero-point and thermal terms of a rigid rotor and harmonic oscillator, with Grimme's free-rotor entropy for soft modes, at 1 mol/L. Each state is the lowest arrangement that was found for it, with no symmetry number or entropy of conformers, so values are for one bond. Changes of conformer and of hydrogen bonds, the moves of protons away from an intermediate's centre or within the reactants' and products' complexes, and a metal's uptake of water are all taken to be fast.", "barriers_and_rates": "The barrier is the largest rise in free energy along the path, from the separate reactants, their complex, or any intermediate that is reached before that rise's top. B3LYP-D4, with estimated thermal terms, judges which minima off the path are so reached. But where such a minimum seemed deep enough to raise the barrier, and its way in lay within about 30 kJ/mol of that top, ωB97M-V at 25 °C settles it for all methods. Every method's barrier is along the path that is lowest by ωB97M-V, which needn't be its own lowest. Rates are Eyring's, with no tunnelling or recrossing. The continuum is that of pure water at 25 °C at every temperature, which is a rough stand-in for a hot or concentrated bath, and its own entropy is counted in the energy. Bringing molecules together costs a gas's entropy here, so a barrier from the separate reactants probably grows too fast with temperature, by roughly 15 kJ/mol in 100 K, and these rates give no reliable activation energy."}, "known_errors": "These calculations missed their check against measurements, in every method. On 31 measured rates of molecules in water, ωB97M-V's barriers are 13 kJ/mol (17%) off on average, which is over a hundredfold in rate. It orders 49 of 53 clearly different pairs of molecules' rates rightly, but its differences are about as far off as the measured ones are large. Against 19 etch rates of Si, Ge and their compounds, each taken as one site's barrier, it's 27 kJ/mol (30%) off, and orders only 16 of 21 clear pairs rightly, so it doesn't predict selectivities. Its 22 activation energies are 30 kJ/mol (51%) too low on average. No molecule tested an oxidation, fluoride's attack on Si, or any bond of Si or Ge but Si–O, and nothing tested HfO₂, ZrO₂, a low-k film or any III–V compound but AlN. For bonds of Ge, ωB97M-V rightly makes SiGe slower than Si in TMAH, but with a barrier 40 kJ/mol (46%) too high. That of Ge in H₂O₂ is 57 (83%) too high, which wrongly makes it slower than Si there, though it really etches far faster. Water's own path also runs in such a bath, so a barrier above water's doesn't mean that this etchant slows the step. In our own tests, three new searches in place of the one, with an earlier and less thorough way of following them up, moved 102 barriers by 4 kJ/mol (6%) on average, 13 of them by over 10, and by at most 26. Converging and vibrating the structures again in a triple-zeta basis on every atom moved 21 smaller cases' barriers by 1.2 kJ/mol (1.4%) on average, and by at most 4. The forces leave out the grid's response. Adding it, on a finer grid, moved 34 structures' free energies by 0.3 kJ/mol on average (0.4% of a typical barrier), and by at most 3.", "separate_reactants": {"about": "The zero of every level is the cluster alone at 1 mol/L, and the etchant together with its waters at 1 mol/L, each in the continuum.", "cluster": {"centre": "Ge2", "centre's_charge": 0.42, "centre's_neighbours": [{"atoms": "Ge2–Si3", "group": "SiH₃, which leaves", "length_ang": 2.396, "bond_order": 0.97, "charge": 0.44}, {"atoms": "Ge2–O1", "group": "OH", "length_ang": 1.852, "bond_order": 0.73, "charge": -0.89, "hydrogen_bonds_accepted": 0, "angle_from_the_leaving_atom": 102}, {"atoms": "Ge2–Ge4", "group": "GeH₃", "length_ang": 2.449, "bond_order": 0.95, "charge": 0.26, "angle_from_the_leaving_atom": 114}, {"atoms": "Ge2–Ge5", "group": "GeH₃", "length_ang": 2.449, "bond_order": 0.95, "charge": 0.26, "angle_from_the_leaving_atom": 114}], "highest_filled_eV": -8.984, "lowest_empty_eV": 0.911}, "etchant_with_its_waters": {"molecules": "OH⁻ + 3 H₂O", "highest_filled_eV": -9.85}}, "mechanism": "associative: the centre takes a new group, and the bond breaks afterwards", "lowest_path_found": [{"point": "the reactants' complex", "molecules": "Ge₃SiH₉O⁻ + 4 H₂O", "free_energy_at_25_C_kJ_per_mol": {"ωB97M-V": 14.4, "PBE0-D3(BJ)": 8.5, "r²SCAN-D4": 5.2, "LC-ωPBE-D3(BJ)": 14.9, "ωB97M-V in C-PCM": 12.1}, "energy_without_thermal_terms_by_ωB97M-V_kJ_per_mol": -53.8, "centre": "Ge2", "centre's_charge": 0.43, "centre's_neighbours": [{"atoms": "Ge2–Si5", "group": "SiH₃, which leaves", "length_ang": 2.405, "bond_order": 0.95, "charge": 0.4}, {"atoms": "Ge2–O1", "group": "O", "length_ang": 1.791, "bond_order": 0.86, "charge": -0.95, "hydrogen_bonds_accepted": 3, "angle_from_the_leaving_atom": 109}, {"atoms": "Ge2–Ge3", "group": "GeH₃", "length_ang": 2.452, "bond_order": 0.94, "charge": 0.23, "angle_from_the_leaving_atom": 111}, {"atoms": "Ge2–Ge4", "group": "GeH₃", "length_ang": 2.453, "bond_order": 0.94, "charge": 0.22, "angle_from_the_leaving_atom": 111}]}, {"point": "saddle 1", "what": "Between the two ends of its descents, Ge2–O7 forms and H21 moves from O7 to O8.", "unstable_mode_per_cm": "819i", "that_mode_mostly_changes": ["O8–H21", "O7–H21"], "free_energy_at_25_C_kJ_per_mol": {"ωB97M-V": 31.7, "PBE0-D3(BJ)": 35.6, "r²SCAN-D4": 27.8, "LC-ωPBE-D3(BJ)": 35.6, "ωB97M-V in C-PCM": 28.1}, "energy_without_thermal_terms_by_ωB97M-V_kJ_per_mol": -27.3, "centre": "Ge2", "centre's_charge": 0.42, "centre's_neighbours": [{"atoms": "Ge2–Si5", "group": "SiH₃, which leaves", "length_ang": 2.385, "bond_order": 0.98, "charge": 0.45}, {"atoms": "Ge2–O1", "group": "OH", "length_ang": 1.884, "bond_order": 0.66, "charge": -0.92, "hydrogen_bonds_accepted": 0, "angle_from_the_leaving_atom": 101}, {"atoms": "Ge2–Ge3", "group": "GeH₃", "length_ang": 2.445, "bond_order": 0.96, "charge": 0.26, "angle_from_the_leaving_atom": 115}, {"atoms": "Ge2–Ge4", "group": "GeH₃", "length_ang": 2.44, "bond_order": 0.96, "charge": 0.26, "angle_from_the_leaving_atom": 116}, {"atoms": "Ge2–O7", "group": "OH₂", "length_ang": 2.755, "bond_order": 0.09, "charge": -0.84, "hydrogen_bonds_accepted": 1, "angle_from_the_leaving_atom": 74}], "other_changing_bonds": [{"atoms": "O7–H21", "length_ang": 1.187, "bond_order": 0.46}, {"atoms": "O8–H21", "length_ang": 1.241, "bond_order": 0.41}]}, {"point": "intermediate 1", "what": "an adduct", "molecules": "Ge₃SiH₁₁O₂⁻ + 3 H₂O", "free_energy_at_25_C_kJ_per_mol": {"ωB97M-V": 30.7, "PBE0-D3(BJ)": 38.0, "r²SCAN-D4": 32.7, "LC-ωPBE-D3(BJ)": 36.5, "ωB97M-V in C-PCM": 28.3}, "energy_without_thermal_terms_by_ωB97M-V_kJ_per_mol": -37.9, "centre": "Ge2", "centre's_charge": 0.42, "centre's_neighbours": [{"atoms": "Ge2–Si5", "group": "SiH₃, which leaves", "length_ang": 2.387, "bond_order": 0.96, "charge": 0.43}, {"atoms": "Ge2–O1", "group": "OH", "length_ang": 2.017, "bond_order": 0.47, "charge": -0.92, "hydrogen_bonds_accepted": 1, "angle_from_the_leaving_atom": 97}, {"atoms": "Ge2–Ge3", "group": "GeH₃", "length_ang": 2.436, "bond_order": 0.96, "charge": 0.26, "angle_from_the_leaving_atom": 120}, {"atoms": "Ge2–Ge4", "group": "GeH₃", "length_ang": 2.44, "bond_order": 0.96, "charge": 0.25, "angle_from_the_leaving_atom": 120}, {"atoms": "Ge2–O6", "group": "OH", "length_ang": 2.218, "bond_order": 0.32, "charge": -0.88, "hydrogen_bonds_accepted": 2, "angle_from_the_leaving_atom": 84}]}, {"point": "saddle 2", "what": "Between the two ends of its descents, Ge2–Si5 breaks.", "unstable_mode_per_cm": "48i", "that_mode_mostly_changes": ["Ge2–Si5"], "free_energy_at_25_C_kJ_per_mol": {"ωB97M-V": 80.2, "PBE0-D3(BJ)": 86.6, "r²SCAN-D4": 85.7, "LC-ωPBE-D3(BJ)": 97.1, "ωB97M-V in C-PCM": 72.7}, "energy_without_thermal_terms_by_ωB97M-V_kJ_per_mol": 17.8, "centre": "Ge2", "centre's_charge": 0.87, "centre's_neighbours": [{"atoms": "Ge2–Si5", "group": "SiH₃, which leaves", "length_ang": 3.54, "bond_order": 0.12, "charge": -0.3}, {"atoms": "Ge2–O1", "group": "OH", "length_ang": 1.841, "bond_order": 0.72, "charge": -0.86, "hydrogen_bonds_accepted": 1, "angle_from_the_leaving_atom": 169}, {"atoms": "Ge2–Ge3", "group": "GeH₃", "length_ang": 2.44, "bond_order": 0.94, "charge": 0.27, "angle_from_the_leaving_atom": 81}, {"atoms": "Ge2–Ge4", "group": "GeH₃", "length_ang": 2.444, "bond_order": 0.93, "charge": 0.24, "angle_from_the_leaving_atom": 77}, {"atoms": "Ge2–O6", "group": "OH", "length_ang": 1.85, "bond_order": 0.67, "charge": -0.86, "hydrogen_bonds_accepted": 1, "angle_from_the_leaving_atom": 71}]}, {"point": "intermediate 2", "what": "an intermediate with the bond broken and a new group on the centre", "molecules": "Ge₃H₈O₂ + SiH₃⁻ + 3 H₂O", "free_energy_at_25_C_kJ_per_mol": {"ωB97M-V": 75.1, "PBE0-D3(BJ)": 80.1, "r²SCAN-D4": 77.7, "LC-ωPBE-D3(BJ)": 92.7, "ωB97M-V in C-PCM": 69.6}, "energy_without_thermal_terms_by_ωB97M-V_kJ_per_mol": 10.4, "centre": "Ge2", "centre's_charge": 0.89, "centre's_neighbours": [{"atoms": "Ge2–Si5", "group": "SiH₃, which leaves", "length_ang": 4.232, "bond_order": 0, "charge": -0.28}, {"atoms": "Ge2–O1", "group": "OH", "length_ang": 1.832, "bond_order": 0.73, "charge": -0.86, "hydrogen_bonds_accepted": 1, "angle_from_the_leaving_atom": 95}, {"atoms": "Ge2–Ge3", "group": "GeH₃", "length_ang": 2.442, "bond_order": 0.94, "charge": 0.26, "angle_from_the_leaving_atom": 149}, {"atoms": "Ge2–Ge4", "group": "GeH₃", "length_ang": 2.442, "bond_order": 0.95, "charge": 0.26, "angle_from_the_leaving_atom": 69}, {"atoms": "Ge2–O6", "group": "OH", "length_ang": 1.828, "bond_order": 0.74, "charge": -0.86, "hydrogen_bonds_accepted": 1, "angle_from_the_leaving_atom": 48}]}, {"point": "saddle 3", "what": "Between the two ends of its descents, H20 moves from O6 to Si5.", "unstable_mode_per_cm": "1191i", "that_mode_mostly_changes": ["O6–H20", "Si5–H20"], "free_energy_at_25_C_kJ_per_mol": {"ωB97M-V": 87.9, "PBE0-D3(BJ)": 86.8, "r²SCAN-D4": 75.5, "LC-ωPBE-D3(BJ)": 99.2, "ωB97M-V in C-PCM": 84.8}, "energy_without_thermal_terms_by_ωB97M-V_kJ_per_mol": 37.3, "centre": "Ge2", "centre's_charge": 0.9, "centre's_neighbours": [{"atoms": "Ge2–Si5", "group": "SiH₃, which leaves", "length_ang": 4.119, "bond_order": 0, "charge": 0.01}, {"atoms": "Ge2–O1", "group": "OH", "length_ang": 1.833, "bond_order": 0.74, "charge": -0.91, "hydrogen_bonds_accepted": 0, "angle_from_the_leaving_atom": 101}, {"atoms": "Ge2–Ge3", "group": "GeH₃", "length_ang": 2.447, "bond_order": 0.93, "charge": 0.23, "angle_from_the_leaving_atom": 144}, {"atoms": "Ge2–Ge4", "group": "GeH₃", "length_ang": 2.445, "bond_order": 0.94, "charge": 0.24, "angle_from_the_leaving_atom": 70}, {"atoms": "Ge2–O6", "group": "OH", "length_ang": 1.799, "bond_order": 0.8, "charge": -0.89, "hydrogen_bonds_accepted": 2, "angle_from_the_leaving_atom": 44}], "other_changing_bonds": [{"atoms": "Si5–H20", "length_ang": 1.83, "bond_order": 0.56}, {"atoms": "O6–H20", "length_ang": 1.254, "bond_order": 0.38}], "other_imaginary_modes_counted_as_real_per_cm": ["2i"]}, {"point": "the products' complex", "molecules": "Ge₃H₇O₂⁻ + SiH₄ + 3 H₂O", "free_energy_at_25_C_kJ_per_mol": {"ωB97M-V": 2.2, "PBE0-D3(BJ)": 18.5, "r²SCAN-D4": 3.8, "LC-ωPBE-D3(BJ)": 11.5, "ωB97M-V in C-PCM": 2.7}, "energy_without_thermal_terms_by_ωB97M-V_kJ_per_mol": -56.9, "centre": "Ge2", "centre's_charge": 0.91, "centre's_neighbours": [{"atoms": "Ge2–Si5", "group": "SiH₄, which leaves", "length_ang": 4.104, "bond_order": 0, "charge": 0.57}, {"atoms": "Ge2–O1", "group": "OH", "length_ang": 1.87, "bond_order": 0.66, "charge": -0.87, "hydrogen_bonds_accepted": 1}, {"atoms": "Ge2–Ge3", "group": "GeH₃", "length_ang": 2.455, "bond_order": 0.92, "charge": 0.21}, {"atoms": "Ge2–Ge4", "group": "GeH₃", "length_ang": 2.453, "bond_order": 0.92, "charge": 0.22}, {"atoms": "Ge2–O6", "group": "O", "length_ang": 1.755, "bond_order": 0.95, "charge": -1.01, "hydrogen_bonds_accepted": 2}]}], "barrier": {"at_25_C_kJ_per_mol": {"ωB97M-V": 87.9, "PBE0-D3(BJ)": 86.8, "r²SCAN-D4": 85.7, "LC-ωPBE-D3(BJ)": 99.2, "ωB97M-V in C-PCM": 84.8}, "range_over_the_methods_kJ_per_mol": 14.4, "that_range_as_percent_of_ωB97M-V's_barrier": 16, "by_ωB97M-V_it_runs": "from the separate reactants to saddle 3", "its_parts_by_ωB97M-V_kJ_per_mol": {"energy_in_a_vacuum": -34.2, "the_continuum": 71.5, "zero_point_energy": -3.0, "thermal_enthalpy": -0.7, "minus_T_times_entropy": 54.4}, "the_same_rise_by_the_structures'_B3LYP-D4_kJ_per_mol": 95.0}, "rates": [{"celsius": 25, "barrier_by_ωB97M-V_kJ_per_mol": 87.9, "log10_of_the_rate_per_second_with_1_mol_per_L_of_etchant": {"ωB97M-V": -2.6, "PBE0-D3(BJ)": -2.4, "r²SCAN-D4": -2.2, "LC-ωPBE-D3(BJ)": -4.6, "ωB97M-V in C-PCM": -2.1}, "log10_of_the_dilute_rate_constant_from_the_separate_reactants_by_ωB97M-V_L_per_mol_s": -2.6}, {"celsius": 80, "barrier_by_ωB97M-V_kJ_per_mol": 98.0, "log10_of_the_rate_per_second_with_1_mol_per_L_of_etchant": {"ωB97M-V": -1.6, "PBE0-D3(BJ)": -1.5, "r²SCAN-D4": -1.3, "LC-ωPBE-D3(BJ)": -3.3, "ωB97M-V in C-PCM": -1.2}}], "net_reaction": {"about": "That bond's reaction with the neutral reagent, between separate molecules in the continuum with no explicit water, each at 1 mol/L but for water, which is pure. Against eight measured equilibria, ωB97M-V's net reactions are 28 kJ/mol (109%) too favourable for the four in which HF replaces a borate's OH, and 6 (47%) off on average for the rest.", "smiles": "O + [OH][Ge]([SiH3])([GeH3])[GeH3] >> [OH][Ge]([OH])([GeH3])[GeH3] + [SiH4]", "free_energy_at_25_C_kJ_per_mol": {"ωB97M-V": -29.4, "PBE0-D3(BJ)": -12.5, "r²SCAN-D4": -25.1, "LC-ωPBE-D3(BJ)": -19.5, "CCSD(T)": -21.5, "ωB97M-V in C-PCM": -27.8}, "energy_without_thermal_terms_by_ωB97M-V_kJ_per_mol": -11.5}, "starts_in_the_search": 8829, "series": ["Ge(OH)–SiH₃, with SiH₃ or GeH₃ on the centre, in which what changes is the number of GeH₃ groups on the centre", "Ge(GeH₃)₂(OH)–SiH₃ with each etchant"], "structures_ang": {"the separate cluster": ["O 1.794 0.904 -0.881", "Ge 0.295 0.098 -0.149", "Si 0.774 -2.224 -0.500", "Ge 0.192 0.731 2.215", "Ge -1.657 0.904 -1.389", "H 1.744 1.869 -0.801", "H 2.038 -2.598 0.186", "H -0.338 -3.040 0.052", "H 0.911 -2.511 -1.952", "H 1.467 0.281 2.959", "H 0.060 2.263 2.347", "H -1.031 0.071 2.883", "H -1.790 2.432 -1.224", "H -2.940 0.237 -0.854", "H -1.519 0.582 -2.892"], "the reactants' complex": ["O -0.612 0.826 -0.146", "Ge -0.184 -0.843 0.343", "Ge -1.687 -2.400 -0.811", "Ge 2.128 -1.290 -0.345", "Si -0.409 -1.035 2.729", "O 2.315 2.950 -1.009", "O 0.661 2.623 1.232", "O 0.484 1.375 -2.444", "O -3.198 1.133 -0.418", "H 1.752 2.412 -1.611", "H -1.406 -3.869 -0.422", "H -1.526 -2.280 -2.344", "H -3.168 -2.101 -0.477", "H 2.267 -1.229 -1.884", "H 3.103 -0.250 0.251", "H 2.599 -2.691 0.110", "H 0.492 -0.071 3.419", "H -0.061 -2.406 3.192", "H -1.805 -0.741 3.156", "H 1.828 2.896 -0.155", "H 0.145 1.901 0.727", "H 1.080 2.160 1.972", "H 0.029 1.136 -1.563", "H 0.917 0.554 -2.723", "H -3.546 0.230 -0.473", "H -2.199 1.008 -0.306"], "saddle 1": ["O -1.750 -0.817 -3.074", "Ge -1.123 -0.394 -1.348", "Ge 1.295 -0.721 -1.509", "Ge -2.236 -1.981 0.135", "Si -1.835 1.874 -1.158", "O 1.240 -1.238 2.608", "O -0.368 0.417 1.174", "O 1.355 2.120 1.300", "O 3.361 0.463 1.688", "H -1.531 -1.734 -3.299", "H 1.629 -1.353 -2.881", "H 1.823 -1.664 -0.410", "H 2.062 0.614 -1.408", "H -1.211 -2.804 0.942", "H -3.104 -2.971 -0.678", "H -3.161 -1.255 1.135", "H -2.749 2.050 0.000", "H -0.671 2.781 -0.992", "H -2.568 2.294 -2.385", "H 0.567 -0.701 2.111", "H 0.442 1.283 1.222", "H -1.137 0.720 1.678", "H 2.074 -0.772 2.389", "H 1.383 2.576 0.447", "H 3.582 0.081 0.825", "H 2.628 1.133 1.490"], "intermediate 1": ["O 1.123 0.721 2.168", "Ge 0.194 0.511 0.390", "Ge 2.333 0.395 -0.770", "Ge -0.900 -1.568 1.048", "Si -1.035 2.557 0.447", "O -0.771 0.247 -1.589", "O 2.602 -1.477 2.517", "O 0.030 -2.104 -2.492", "O -3.404 0.243 -1.751", "H 0.471 0.776 2.883", "H 2.682 -1.065 -1.139", "H 2.284 1.199 -2.089", "H 3.500 0.950 0.079", "H -2.132 -1.931 0.192", "H 0.093 -2.752 0.968", "H -1.360 -1.471 2.522", "H -2.498 2.281 0.447", "H -0.733 3.385 1.647", "H -0.731 3.374 -0.760", "H -0.438 0.919 -2.203", "H 2.103 -2.170 2.059", "H 2.039 -0.657 2.406", "H 0.927 -2.204 -2.143", "H -0.267 -1.202 -2.155", "H -2.398 0.260 -1.673", "H -3.713 0.784 -1.010"], "saddle 2": ["O 1.216 0.098 -1.742", "Ge 0.576 0.343 -0.033", "Ge 1.521 2.486 0.650", "Ge 0.953 -1.728 1.210", "Si -1.238 0.851 2.964", "O -1.218 0.512 -0.448", "O -2.088 -1.822 -1.520", "O 0.219 2.055 -3.356", "O 0.403 -2.457 -2.456", "H 0.987 -0.808 -2.062", "H 2.109 2.374 2.067", "H 2.644 2.898 -0.328", "H 0.424 3.567 0.636", "H 2.051 -2.571 0.521", "H 1.401 -1.415 2.650", "H -0.349 -2.550 1.249", "H -1.725 -0.358 3.761", "H -2.219 1.866 3.550", "H -0.057 1.200 3.865", "H -1.620 0.670 0.438", "H -2.372 -2.391 -0.788", "H -1.832 -0.962 -1.091", "H 0.578 1.324 -2.791", "H -0.676 2.199 -3.017", "H -0.516 -2.327 -2.109", "H 0.828 -3.053 -1.820"], "intermediate 2": ["O -0.943 1.078 -0.921", "Ge 0.335 -0.233 -0.970", "Ge 2.247 0.570 -2.258", "Ge -0.883 -2.253 -1.601", "Si -1.121 -2.277 2.438", "O 0.972 -0.366 0.738", "O 0.390 3.416 -0.298", "O -2.952 0.563 0.882", "O 1.598 2.059 1.742", "H -0.525 1.957 -0.740", "H 2.979 1.673 -1.470", "H 3.221 -0.593 -2.524", "H 1.762 1.141 -3.604", "H -0.055 -3.493 -1.218", "H -2.248 -2.300 -0.892", "H -1.105 -2.247 -3.127", "H -2.589 -1.844 2.342", "H -1.350 -3.722 2.005", "H -1.118 -2.523 3.944", "H 0.364 -0.940 1.312", "H 1.045 3.576 -0.995", "H 0.902 2.997 0.440", "H -2.668 -0.247 1.342", "H -2.223 0.753 0.243", "H 2.565 2.117 1.768", "H 1.401 1.138 1.421"], "saddle 3": ["O -0.088 -1.913 1.267", "Ge 0.738 -0.632 0.248", "Ge 2.219 0.679 1.689", "Ge 1.744 -1.887 -1.593", "Si -1.739 -0.475 -3.038", "O -0.550 0.470 -0.356", "O -1.113 -0.443 3.437", "O -2.248 1.189 1.556", "O 0.344 2.999 -0.698", "H -0.448 -1.497 2.083", "H 1.414 1.327 2.836", "H 2.900 1.800 0.876", "H 3.316 -0.214 2.305", "H 2.949 -2.701 -1.076", "H 2.241 -0.915 -2.680", "H 0.729 -2.861 -2.224", "H -0.773 -0.551 -4.199", "H -2.328 -1.869 -3.059", "H -2.868 0.328 -3.648", "H -1.049 0.092 -1.442", "H -1.564 0.184 2.816", "H -0.340 0.047 3.756", "H -1.646 0.920 0.799", "H -3.129 0.877 1.301", "H 0.029 2.062 -0.573", "H 1.259 2.985 -0.382"], "the products' complex": ["O 2.548 -0.254 1.058", "Ge 0.709 -0.280 0.717", "Ge 0.529 -2.340 -0.607", "Ge -0.393 -0.266 2.908", "Si -3.068 0.037 -0.856", "O 0.328 1.162 -0.209", "O 1.193 0.919 -2.629", "O 3.622 0.005 -1.531", "O -0.904 3.048 1.093", "H 2.782 0.495 1.628", "H 1.905 -3.025 -0.751", "H -0.438 -3.344 0.056", "H -0.007 -2.026 -2.021", "H -1.911 -0.032 2.761", "H 0.185 0.854 3.801", "H -0.182 -1.612 3.634", "H -4.433 -0.456 -1.173", "H -2.352 0.330 -2.120", "H -2.342 -1.007 -0.096", "H -3.177 1.268 -0.037", "H 0.812 1.024 -1.684", "H 0.724 0.157 -3.000", "H 2.808 0.315 -1.991", "H 3.334 -0.085 -0.595", "H -1.841 2.807 1.055", "H -0.431 2.305 0.588"]}, "run_times": ["search by a learned potential (OrbMol-v2) plus a model of solvation (26 atoms): 1,035 s on 32 vCPUs (AMD EPYC).", "convergence of saddles, with the descents to their ends, by B3LYP-D4 in C-PCM water, in PySCF, 4 runs (26 atoms): 673 to 2,341 s each on 8 vCPUs (AMD EPYC).", "relaxation of the lowest candidates by B3LYP-D4 in C-PCM water, in PySCF, 5 runs (15 to 26 atoms): 194 to 633 s each on 8 vCPUs (AMD EPYC, Intel Xeon).", "vibrations by B3LYP-D4 in C-PCM water, in PySCF, 7 runs (26 atoms): 532 to 784 s each on 32 vCPUs (AMD EPYC, Intel Xeon).", "search by a learned potential (OrbMol-v2) plus a model of solvation, 3 runs (11 to 15 atoms): 85 to 298 s each on 16 vCPUs (AMD EPYC, Intel Xeon).", "vibrations by B3LYP-D4 in C-PCM water, in PySCF, 2 runs (13 to 15 atoms): 180 to 209 s each on 16 vCPUs (Intel Xeon).", "relaxation of the lowest candidates by B3LYP-D4 in C-PCM water, in PySCF, 4 runs (3 to 13 atoms): 15 to 264 s each on 4 vCPUs (AMD EPYC).", "vibrations by B3LYP-D4 in C-PCM water, in PySCF, 3 runs (3 to 11 atoms): 7 to 101 s each on 4 vCPUs (AMD EPYC).", "search by a learned potential (OrbMol-v2) plus a model of solvation, 2 runs (3 to 5 atoms): 10 to 16 s each on 4 vCPUs (AMD EPYC).", "def2-TZVPD single points in PySCF, in four functionals in SMD water, and in ωB97M-V also in C-PCM and a vacuum, 12 runs (3 to 26 atoms): 18 to 1,508 s each on 4 vCPUs (AMD EPYC, Intel Xeon)."]}